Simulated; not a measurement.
{"formula": "BiMn(AsO4)2", "space_group": "I-4m2", "property": "magnetic moments under pressure", "method": {"name": "r²SCAN+U (U = 1.7 eV on Mn), from cells of slightly less and more volume with the shape and atoms relaxed, at 0 K", "program": "dft", "known_error": "In our tests of r²SCAN on three strongly magnetic metals, the net moment's fall with pressure was within 12% of the measured one in two of them, but three times too small in YFe₂, and in 29 crystals whose d ln m/d ln V was 1 or more, another meta-GGA found no magnetic order in half, and typically differed by a factor of two in the rest."}, "notes": ["The values leave out spin–orbit coupling.", "The remaining notes are on the crystal's structure and ground state.", "r²SCAN+U can choose the wrong magnetic order, or give one to a crystal that really has none."], "caution": "The crystal's structure or ground state is in some doubt; see the notes after the results.", "structure": {"cell": {"a": 6.959, "c": 6.299}, "sites": [["Bi", "2a", 0, 0, 0], ["Mn", "2c", 0, 0.5, 0.25], ["As", "2b", 0, 0, 0.5], ["As", "2d", 0, 0.5, 0.75], ["O", "8i", 0.1856, 0, 0.6756], ["O", "8i", 0.3211, 0, 0.0685]], "relaxed_in": "r²SCAN+U (U = 1.7 eV on Mn)", "starting_structure": "a calculated one from the Alexandria database"}, "values": {"log_moment_slope_with_log_volume": 0.38, "hydrostatic_bulk_modulus_GPa": 112}, "ground_state": {"method": "r²SCAN+U", "program": "dft", "energy_above_hull_meV_per_atom": 146, "magnetic_order": "ferromagnetic", "kind_of_order_is_decided_in_this_method": false}, "notes_on_the_results": {"notes": ["With 2% less and more volume (steps of 0.02 in ln V), and the shape and atoms relaxed, in the same magnetic order, the pressure changes by +2.40 and −2.07 GPa, which is a bulk modulus of 112 GPa. Each 1% of volume changes a by 0.45% and c by 0.11%.", "The integral of the spin density's size, which is 0.41 μB per atom, changes by −0.63% when squeezed and by +0.88% when stretched, so d ln m/d ln V is 0.38. The net moment changes by +0.016 and −0.023 μB per formula unit.", "The remaining notes are on the crystal's structure and ground state.", "The magnetic order is undecided, since the lowest states are too close to rank with confidence.", "The ground state's Fermi level lies about 0.5 eV below a gap of about 3.5 eV, with 1 hole between them for every 12 atoms.", "The crystal comes out as a metal with its U, which suits insulators: a U favours moments, and an order of charges or orbitals that would open a gap can be missed."]}, "run_times": {"this_property": ["r²SCAN+U relaxation in a fixed cell, 7 runs (12 atoms, 576 k-points, spin-polarised): from 24 s (2 steps) to 38 s (4 steps) on 16 vCPUs (AMD EPYC), summing to 3.3 min."]}}